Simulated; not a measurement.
{"material": "amorphous SiO₂/largely crystalline HfO₂ with an oxide layer of 75% W and 25% Ge", "family": "dipole layers between amorphous silica and largely crystalline hafnia", "design": {"dopant": "W", "codopant": "Ge", "share": 25}, "added_cations_1e14_per_cm2": {"Ge": 1.81, "W": 5.44}, "method": "Learned potentials made this structure. NEP89 quenched the two films, and PET-MAD relaxed them, and then, with every mass set to 25 u, melted the middle of the stack at 5000 K, held it at 3200 K for 4.5 ps, cooled it to 1400 K in 9 ps and then to 100 K, and relaxed it. r²SCAN at 500 eV (PAW, Γ point, dipole correction) then relaxed it for up to 12 steps, towards 0.12 eV/Å. Atoms tagged 0 stayed where the potentials put them, and those tagged 2 moved as one body. The undoped stacks' and crystalline oxides' values were calculated beforehand in the DFT code, with the same PAW files. A threshold shift is the vacuum step of a blank, which is the same stack with a layer of HfO₂, less this stack's.", "check_against_measurements": "This method missed its check: for six elements, differences between mean shifts were 0.32 V off, where 0.25 was allowed and predicting no change gives 0.44. That supports a large change's direction, and not its size. The other quantities are unchecked. No measured shift was compared for Ge. No measured shift was compared for W.", "limits": "There is no silicon channel, gate metal or fixed charge, and the layer was put at the interface by hand. The potentials have no explicit long-range electrostatics. PET-MAD's energies favour large dipoles more than r²SCAN's do, so it probably exaggerates differences between layers. The slab's free faces can set its gap. The melt's height is fixed by an assumed volume for each oxide, which the added thickness mostly repeats.", "note": "This is one small glass. Its step scatters from glass to glass by 0.6 to 1.2 V, depending on the layer, so only the mean of many is a prediction. A state's shares are as the DFT code divides it among the atoms, and another division would give other shares.", "zero_of_the_shifts": "The blank only adds HfO₂ to HfO₂, which should shift nothing, yet its vacuum step lies 0.26 ± 0.05 V from that of the stack with no layer, for an unknown cause. So the zero of these shifts is unsure by about that much, and those from the blank were mostly more negative than the measured ones.", "threshold_shift_of_all_cells_V": {"mean": -0.291, "standard_error": 0.09, "cells": 120, "mean_from_the_stack_with_no_layer": -0.028}, "r2SCAN": {"vacuum_step_hafnia_less_silica_eV": -1.153, "slab_gap_eV": 2.845, "highest_filled_state_shares": {"Si": 0.0, "O": 0.96, "Hf": 0.04, "W": 0.0, "Ge": 0.0}, "lowest_empty_state_shares": {"Si": 0.01, "O": 0.39, "Hf": 0.01, "W": 0.59, "Ge": 0.0}, "threshold_shift_V": -0.929, "largest_force_left_eV_per_angstrom": 0.068, "dopants": {"Ge": {"effective_coordination_number": 4.32, "oxygen_bond_angstrom": 1.783, "share_of_its_oxygens_on_Si": 0.25, "share_of_its_oxygens_on_Hf": 0.38}, "W": {"effective_coordination_number": 4.26, "oxygen_bond_angstrom": 1.816, "share_of_its_oxygens_on_Si": 0.24, "share_of_its_oxygens_on_Hf": 0.28}}, "Si_O_Si_bridges": 44, "oxygens_on_one_Si": 8, "O_O_bonds": 0}, "structure_from_the_learned_potentials": {"cell_angstrom": [10.5, 10.5, 30.0], "elements": "Si Si Si O O Si O Si O O O O O Si O Si O Si O O O Si O O Si O O O O O Si Si Si O Si Si O Si O O O O Si O Si O O O O O Si Si O O O Si Si O O O Si O O Si O O O O O O O O Hf O O O Hf O O O O O O O O O O O Hf Hf O O O O Hf O Hf Hf Hf Hf Hf O O O O Hf O Hf O Hf Hf O O O O Hf O O Hf O Hf Hf Hf O O Hf Hf O Hf Hf O O O O Hf O O O O O O O O O O W O O W O O O O O O O O O W O W O Ge O O O W O W O O O O Ge", "tags": "100000100111101010100010000011111100110000011010001111111110111101101000122212212212222111111221112121211212122211211122211221112212212111221221111111111111111111111111111111", "positions_angstrom": [[3.506, 7.518, 11.409], [4.351, 6.326, 8.697], [2.448, 8.462, 7.848], [2.838, 4.144, 6.008], [7.627, 9.33, 5.15], [5.653, 1.527, 7.597], [5.226, 0.817, 8.97], [7.677, 0.293, 5.844], [6.146, 0.677, 6.278], [1.206, 4.249, 12.576], [9.712, 8.024, 10.249], [3.984, 6.526, 10.224], [5.512, 10.23, 11.286], [7.079, 5.138, 5.95], [7.254, 8.424, 11.15], [1.261, 4.443, 6.258], [2.404, 4.396, 10.295], [0.442, 7.311, 6.199], [2.902, 8.939, 10.909], [1.574, 8.473, 6.464], [0.241, 3.421, 5.456], [9.214, 2.897, 5.773], [9.5, 3.237, 13.496], [8.537, 1.519, 5.114], [8.112, 7.9, 5.78], [5.745, 7.101, 8.538], [7.882, 7.853, 7.401], [10.353, 6.924, 7.649], [0.328, 2.921, 10.032], [10.108, 1.179, 12.018], [0.166, 7.197, 9.22], [10.42, 1.382, 10.416], [8.411, 7.359, 10.943], [0.3, 5.735, 9.919], [7.291, 6.694, 8.39], [4.309, 4.074, 6.686], [8.661, 6.595, 12.361], [6.641, 0.231, 14.21], [3.362, 9.729, 8.196], [4.557, 2.524, 6.999], [8.149, 4.062, 5.389], [8.451, 0.153, 7.262], [8.473, 1.536, 8.131], [1.01, 0.268, 9.884], [2.534, 10.149, 9.857], [7.405, 5.312, 7.542], [1.413, 8.242, 9.089], [3.285, 7.091, 7.762], [7.002, 2.208, 8.2], [9.685, 7.836, 5.346], [6.02, 8.93, 12.054], [0.367, 4.015, 13.922], [7.927, 6.314, 9.811], [2.479, 6.488, 12.136], [3.762, 2.811, 14.794], [9.342, 1.609, 13.41], [4.903, 1.0, 10.536], [9.039, 1.157, 9.596], [5.299, 2.301, 11.428], [4.376, 4.826, 8.121], [2.5, 4.873, 11.855], [4.84, 7.85, 12.254], [6.278, 3.732, 13.713], [0.987, 4.3, 9.493], [0.984, 4.418, 7.877], [3.289, 0.933, 10.497], [5.304, 1.088, 13.8], [9.368, 2.627, 7.371], [6.594, 9.277, 13.506], [7.318, 6.586, 5.216], [1.026, 5.926, 5.62], [5.529, 4.662, 5.761], [1.302, 9.894, 20.772], [3.781, 6.424, 23.064], [6.268, 1.178, 24.823], [3.781, 9.924, 23.065], [6.446, 2.983, 20.674], [6.31, 6.424, 22.866], [1.063, 6.42, 22.887], [5.246, 4.705, 21.189], [6.267, 4.675, 24.82], [3.468, 1.17, 24.884], [5.108, 1.117, 21.23], [8.708, 8.172, 24.886], [1.022, 4.671, 24.843], [6.268, 8.18, 24.816], [9.037, 2.917, 23.072], [7.906, 6.252, 19.199], [6.47, 9.935, 20.74], [3.847, 8.288, 19.2], [5.14, 8.187, 21.088], [7.723, 1.375, 20.942], [2.465, 8.134, 20.799], [6.31, 9.931, 22.862], [2.32, 6.421, 24.466], [5.241, 9.936, 19.005], [1.298, 6.497, 20.76], [9.199, 4.735, 19.746], [10.155, 1.169, 23.366], [9.22, 1.148, 19.602], [7.561, 9.922, 24.451], [2.668, 9.992, 19.199], [1.064, 9.922, 22.886], [6.669, 10.389, 15.778], [5.74, 1.944, 19.009], [2.319, 2.92, 24.466], [7.744, 4.631, 21.102], [10.152, 4.669, 23.369], [7.678, 8.197, 20.853], [7.56, 6.422, 24.453], [2.319, 9.921, 24.467], [9.037, 9.92, 23.07], [2.413, 0.463, 15.334], [2.426, 1.139, 21.041], [6.312, 2.92, 22.864], [1.323, 2.87, 20.821], [1.174, 3.154, 15.0], [6.558, 2.346, 16.501], [7.56, 2.918, 24.452], [3.468, 8.171, 24.883], [4.899, 4.674, 23.347], [3.878, 1.096, 19.499], [6.458, 6.379, 20.714], [1.065, 2.915, 22.884], [3.783, 2.922, 23.068], [9.101, 8.169, 19.436], [6.68, 0.639, 17.584], [8.131, 8.166, 17.565], [4.898, 8.175, 23.345], [4.9, 1.174, 23.346], [0.7, 8.888, 16.717], [1.024, 8.173, 24.844], [8.706, 4.668, 24.884], [10.423, 8.154, 21.228], [10.153, 8.172, 23.368], [6.844, 5.156, 16.86], [10.456, 1.148, 21.251], [2.346, 8.128, 14.614], [1.024, 1.173, 24.843], [8.71, 1.168, 24.885], [2.822, 2.832, 19.337], [9.038, 6.421, 23.074], [3.467, 4.673, 24.881], [0.977, 1.775, 17.111], [8.056, 6.783, 15.343], [2.239, 9.144, 15.985], [2.61, 4.044, 17.087], [7.819, 3.389, 18.893], [2.574, 2.178, 16.076], [2.801, 6.441, 18.886], [7.818, 1.087, 13.461], [2.335, 4.728, 20.56], [4.882, 4.525, 18.603], [7.761, 10.145, 19.16], [10.478, 4.71, 21.306], [10.3, 9.904, 19.375], [3.472, 8.558, 17.188], [10.328, 2.951, 19.422], [6.8, 6.97, 17.246], [9.94, 1.054, 14.836], [3.184, 4.61, 18.698], [9.956, 8.4, 14.146], [9.902, 1.919, 16.364], [10.499, 5.522, 14.471], [10.392, 6.451, 19.296], [3.812, 4.199, 12.524], [4.927, 2.853, 13.235], [9.177, 3.555, 16.431], [9.272, 6.853, 14.106], [5.628, 7.111, 18.768], [3.682, 1.54, 17.323], [8.783, 1.125, 17.509], [5.718, 7.671, 16.154], [7.533, 3.585, 17.123]]}, "structure_after_r2SCAN": {"cell_angstrom": [10.5, 10.5, 30.0], "elements": "Si Si Si O O Si O Si O O O O O Si O Si O Si O O O Si O O Si O O O O O Si Si Si O Si Si O Si O O O O Si O Si O O O O O Si Si O O O Si Si O O O Si O O Si O O O O O O O O Hf O O O Hf O O O O O O O O O O O Hf Hf O O O O Hf O Hf Hf Hf Hf Hf O O O O Hf O Hf O Hf Hf O O O O Hf O O Hf O Hf Hf Hf O O Hf Hf O Hf Hf O O O O Hf O O O O O O O O O O W O O W O O O O O O O O O W O W O Ge O O O W O W O O O O Ge", "tags": "100000100111101010100010000011111100110000011010001111111110111101101000122212212212222111111221112121211212122211211122211221112212212111221221111111111111111111111111111111", "positions_angstrom": [[3.586, 7.66, 11.405], [4.351, 6.326, 8.697], [2.448, 8.462, 7.848], [2.838, 4.144, 6.008], [7.627, 9.33, 5.15], [5.653, 1.527, 7.597], [5.27, 0.743, 8.933], [7.677, 0.293, 5.844], [6.146, 0.677, 6.278], [1.681, 4.162, 12.471], [9.701, 8.109, 10.153], [4.046, 6.615, 10.236], [5.518, 10.371, 11.327], [7.079, 5.138, 5.95], [7.28, 8.564, 11.129], [1.261, 4.443, 6.258], [2.5, 4.557, 10.131], [0.442, 7.311, 6.199], [2.98, 9.058, 10.861], [1.574, 8.473, 6.464], [0.241, 3.421, 5.456], [9.214, 2.897, 5.773], [9.838, 3.4, 13.315], [8.537, 1.519, 5.114], [8.112, 7.9, 5.78], [5.745, 7.101, 8.538], [7.882, 7.853, 7.401], [10.353, 6.924, 7.649], [0.432, 2.972, 10.02], [10.365, 1.219, 11.942], [0.175, 7.217, 9.209], [10.535, 1.423, 10.334], [8.415, 7.485, 10.896], [0.281, 5.764, 9.939], [7.291, 6.694, 8.39], [4.309, 4.074, 6.686], [8.787, 6.814, 12.339], [6.908, 0.519, 14.108], [3.362, 9.729, 8.196], [4.557, 2.524, 6.999], [8.149, 4.062, 5.389], [8.451, 0.153, 7.262], [8.473, 1.536, 8.131], [1.096, 0.321, 9.729], [2.628, 10.245, 9.784], [7.405, 5.312, 7.542], [1.455, 8.199, 9.105], [3.285, 7.091, 7.762], [7.002, 2.208, 8.2], [9.685, 7.836, 5.346], [6.084, 9.09, 12.076], [0.708, 4.169, 13.728], [7.908, 6.377, 9.838], [2.538, 6.611, 12.093], [4.086, 3.294, 14.516], [9.672, 1.759, 13.32], [4.961, 1.087, 10.479], [9.108, 1.205, 9.582], [5.456, 2.445, 11.209], [4.376, 4.826, 8.121], [2.772, 5.033, 11.669], [4.925, 7.984, 12.248], [6.67, 4.012, 13.31], [1.024, 4.366, 9.48], [0.984, 4.418, 7.877], [3.346, 1.056, 10.422], [5.628, 1.451, 13.68], [9.368, 2.627, 7.371], [6.713, 9.535, 13.48], [7.318, 6.586, 5.216], [1.026, 5.926, 5.62], [5.529, 4.662, 5.761], [2.024, 10.448, 20.546], [4.532, 6.993, 22.84], [7.019, 1.747, 24.6], [4.532, 10.492, 22.842], [7.186, 3.534, 20.449], [7.061, 6.993, 22.643], [1.814, 6.989, 22.664], [5.98, 5.27, 20.939], [7.018, 5.244, 24.597], [4.22, 1.739, 24.66], [5.849, 1.677, 21.013], [9.459, 8.741, 24.663], [1.774, 5.24, 24.62], [7.019, 8.75, 24.593], [9.788, 3.486, 22.848], [8.604, 6.804, 18.936], [7.181, 10.464, 20.536], [4.546, 8.826, 18.953], [5.871, 8.751, 20.884], [8.474, 1.975, 20.727], [3.192, 8.664, 20.548], [7.061, 10.5, 22.639], [3.071, 6.99, 24.243], [5.946, 10.478, 18.805], [1.988, 7.058, 20.531], [9.911, 5.299, 19.51], [10.906, 1.738, 23.143], [9.946, 1.705, 19.374], [8.312, 10.491, 24.228], [3.385, 10.549, 18.991], [1.816, 10.491, 22.662], [7.014, 10.803, 15.687], [6.438, 2.493, 18.785], [3.07, 3.489, 24.243], [8.489, 5.209, 20.884], [10.903, 5.238, 23.146], [8.409, 8.736, 20.626], [8.312, 6.991, 24.23], [3.07, 10.49, 24.244], [9.788, 10.489, 22.846], [2.991, 0.9, 15.168], [3.158, 1.698, 20.845], [7.063, 3.489, 22.64], [2.041, 3.426, 20.595], [1.417, 3.384, 14.949], [7.228, 2.836, 16.274], [8.311, 3.487, 24.229], [4.219, 8.74, 24.659], [5.65, 5.243, 23.124], [4.592, 1.646, 19.315], [7.181, 6.93, 20.493], [1.816, 3.484, 22.661], [4.534, 3.492, 22.844], [9.796, 8.746, 19.184], [7.369, 1.158, 17.399], [8.695, 8.802, 17.387], [5.649, 8.744, 23.122], [5.651, 1.742, 23.123], [1.334, 9.225, 16.451], [1.775, 8.742, 24.62], [9.458, 5.237, 24.661], [11.156, 8.721, 21.004], [10.904, 8.74, 23.145], [7.509, 5.662, 16.663], [11.198, 1.708, 21.015], [3.039, 8.589, 14.35], [1.775, 1.742, 24.62], [9.461, 1.737, 24.662], [3.527, 3.372, 19.114], [9.789, 6.99, 22.851], [4.218, 5.242, 24.658], [1.598, 2.156, 17.002], [8.816, 7.33, 15.27], [2.868, 9.571, 15.744], [3.176, 4.481, 16.834], [8.496, 3.954, 18.688], [3.143, 2.6, 15.975], [3.47, 6.983, 18.57], [8.149, 1.246, 13.351], [3.054, 5.298, 20.282], [5.503, 5.064, 18.293], [8.489, 10.704, 19.005], [11.21, 5.282, 21.072], [11.026, 10.452, 19.145], [4.139, 9.095, 16.952], [11.042, 3.524, 19.198], [7.476, 7.482, 17.058], [10.322, 1.308, 14.745], [3.815, 5.154, 18.412], [10.638, 8.615, 13.605], [10.573, 2.438, 16.098], [10.938, 5.74, 14.1], [11.088, 7.021, 19.064], [4.223, 4.528, 12.177], [5.257, 3.165, 12.98], [9.81, 4.066, 16.233], [9.802, 7.162, 13.851], [6.297, 7.629, 18.578], [4.356, 2.017, 17.104], [9.442, 1.684, 17.316], [6.359, 8.093, 15.95], [8.183, 4.087, 16.92]]}, "run_times": ["melt and quench of 2 cells with the learned potential PET-MAD, 64 runs (174 atoms): 2,269 to 6,109 s each on 4 vCPUs (AMD EPYC, Intel Xeon).", "r²SCAN relaxation, 127 runs (174 atoms): 127 to 1,361 s each on 16 vCPUs (AMD EPYC, Intel Xeon).", "HSE06 single point, 4 runs (174 atoms): 421 to 807 s each on 16 vCPUs (AMD EPYC, Intel Xeon)."]}